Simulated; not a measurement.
{"reaction": "[Zr(C₂H₃O₂)(OH)(H₂O)₅]²⁺ + C₂H₄O₂ ⇌ [Zr(C₂H₃O₂)₂(H₂O)₄]²⁺ + 2 H₂O", "what": "Exchange of hydroxide, oxide or water for C₂H₄O₂, to give Zr(IV) with 2 × acetate, at a net charge of +2", "ligand": {"name": "acetate", "as_a_neutral_molecule": "C₂H₄O₂", "SMILES_without_its_movable_protons,_and_with_its_donors_numbered": "[O-:1]C(C)=[O:2]"}, "about": "An equilibrium in water at 25 °C and infinite dilution, of the sort that decides what wet etches, cleans and polishes dissolve and keep in solution. A complex here has one central atom, and is given in its lowest form found, with whatever number of bound waters that has. Ions and ligands are crossed to fill series, so many of these species would really precipitate, polymerise or react further, or form too slowly to be seen, and none of that is considered.", "series": ["Exchange of hydroxide, oxide or water for C₂H₄O₂, to give M(IV) with 2 × acetate, at a net charge of +2", "Exchange of hydroxide, oxide or water for L, with a charge of 0, to give Zr(IV) with 2 × L, at a net charge of +2", "Exchange of hydroxide, oxide or water for C₂H₄O₂, to give Zr(IV) with n × acetate, at a net charge of +2", "Exchange of hydroxide, oxide or water for C₂H₄O₂, to give Zr(IV) with 2 × acetate, at a net charge of q"], "method": {"solvent": "There are two models of the water, both inside a continuum. The fuller one gives each solute 12 explicit outer waters, beyond any that are bound to its centre. The other has no outer waters. The continuum has no hydrogen bonds, and hydrates small or highly charged ions too weakly, so without outer waters a reaction that neutralises charge is often too favourable by many powers of ten.", "structures": "The learned potential OrbMol-v2, with a cheap continuum and corrections from DFT, searched the number of bound waters, the donors, the protons' places, the shape and the conformation. The lowest forms were then relaxed in B3LYP-D4 by PySCF, in C-PCM water with SMD's radii, with def2-SVP on H to F, def2-TZVP on heavier atoms (less the main groups' f functions), and diffuse functions on N, chalcogens and halogens. They were ranked by their free energy in ωB97M-V, the main method, less 8 kJ/mol for each bound water, which is our estimate of its gain from outer waters. The lowest was given outer waters, as were any close second and any likely form with one or two more bound waters, which may last only among outer ones. The lowest of those was then taken, by that method and the potential's vibrations, or by DFT's own where those were in doubt. It's used in every method. The model with no outer waters uses the form from which that cluster was begun, which needn't be its own lowest. Except under its clusters, a species is described below as it is with no outer waters.", "outer_waters": "The learned potential searched about 250 arrangements of the outer waters on that form, and B3LYP-D4 relaxed the whole of the likeliest cluster in which the solute keeps its protons and ligands. Its vibrations are from one-sided differences of DFT's forces, less the potential's estimate of their anharmonic error. A solute X has the chemical potential of X(H₂O)₁₂, less that of (H₂O)₁₂ at a twelfth of the liquid's concentration. One minimum so stands for the liquid's many arrangements. Bound waters may come off as it relaxes, which leaves more than 12 outer ones, and those further ones are subtracted at water's own chemical potential. The solute's conformation isn't searched again among the waters, so it may keep an inner hydrogen bond that they would really open. A free ligand, or an ion with only water's ligands, usually has the mean of two or three independent searches. Any CCSD(T) value with outer waters is ωB97M-V's, plus what CCSD(T) changes in the reaction without them, in which each proton is for this counted as H₃O⁺ less H₂O. There is none if a species has another form among the waters.", "free_energies": "All methods share the terms for nuclear motion: a rigid rotor with B3LYP-D4's unscaled harmonic vibrations, from differences of its forces, with Grimme's free-rotor entropy for modes under about 100 cm⁻¹. Small imaginary wavenumbers, which waters' nearly free turns often give, count as real. The terms include the spin's multiplicity and the symmetry number, which for a complex and its clusters is that of its donors on the nearest ideal polyhedron, halved if it's chiral and its ligand isn't. A linear complex has the whole molecule's, if that is larger. Other forms, conformers and orbital degeneracy aren't counted. Solutes are at 1 mol/L, and water is the pure liquid.", "stand_ins": "So it searched again, with a closed-shell element standing in for the centre, for the outer waters of [Zr(C₂H₃O₂)(OH)(H₂O)₅]²⁺, and for the outer waters of [Zr(C₂H₃O₂)₂(H₂O)₄]²⁺. DFT relaxed both results with the real element, and the second was taken if it was clearly lower or a new form.", "energies": "Final energies are single points by PySCF, in the def2-TZVPD basis with density fitting, in SMD's continuum of water at 25 °C, with SMD18's radii for Br and I and at least 2 Å for each metal. Elements past Kr have def2's scalar-relativistic core potentials, and there is no other relativity, no spin–orbit coupling and no counterpoise correction. The second continuum is C-PCM, with 1.2 times the van der Waals radii (1.32 Å for H, and at least 2.4 Å for metals) and no surface tensions. The values in a vacuum are on the same structures. There most ions with two or more negative charges don't bind their last electrons, which only the basis holds in. CCSD(T) is a composite estimate of its basis limit in a vacuum, with ωB97M-V's solvation energy added: Hartree–Fock in quadruple zeta, MP2's correlation extrapolated from triple and quadruple zeta (both by PySCF), and Psi4's DLPNO-CCSD(T) less its local MP2 in triple zeta, with its normal cut-offs, but for a tight one on pairs and looser ones on triples. The bases are jun-cc-pV(n+d)Z for H, B to F and Al to Cl, cc-pwCVnZ for the d block, and aug-cc-pwCVnZ less its highest diffuse shell for the heavier p block, with core potentials from Cu on. The d block's outer cores and the heavier p block's d shells are correlated, and other cores are frozen. On 14 small reactions of ours, the local approximation was 0.014 eV (0.6% of their mean size) from canonical CCSD(T) on average, and at most 0.04 eV (3%), and bound every complex a little too weakly. ωB97M-V was repeated in def2-QZVPPD, as a check of the basis. Psi4 repeated ωB97M-V as a second code, with PCMSolver's IEF-PCM on the same spheres, in the median of five tilings. It began from PySCF's orbitals in a small basis, and took from PySCF SMD's surface tensions and any core potentials' integrals. ", "water": "With outer waters, a water molecule's chemical potential is the step from (H₂O)₁₂ to (H₂O)₁₃, by the means of about 16 searches of each. Without them, it's that of one molecule in the continuum, at 55.34 mol/L.", "properties": "Charges, spins and Wiberg's bond orders are of ωB97M-V's orbitals in SMD, in intrinsic atomic orbitals that are built on the free atoms' Hartree–Fock orbitals. The frontier levels are that calculation's too, where the lowest empty one is often a diffuse state, and the dipole is about the centre of mass.", "tests": "Of 464 species that were searched again with twice the starts, 13 came out over 14 kJ/mol lower with outer waters, which is 2.5 powers of ten in a constant, and 13 as much higher. The largest fall was 25 kJ/mol. Of 925 searches of outer waters on ions that had several, 1 ended over 25 kJ/mol above their middle one, or the lower of two. Such a stray is left out, but wouldn't be noticed in a complex with a ligand, which nearly always has only one. In 189 reactions with no outer waters, ωB97M-V/def2-QZVPPD was 2.9 kJ/mol from the main method on average (4.2% of their free energies' mean size). In 189 reactions with no outer waters, ωB97M-V by Psi4 was 0.9 kJ/mol from the main method on average (1.3% of their free energies' mean size).", "runs": "The runs below include those on rival forms, whose warnings needn't apply to the forms that are used."}, "results": [{"model": "with 12 outer waters", "equation": "[Zr(C₂H₃O₂)(OH)(H₂O)₅]²⁺ + C₂H₄O₂ ⇌ [Zr(C₂H₃O₂)₂(H₂O)₄]²⁺ + 2 H₂O", "known_error": "We found too few measured constants of this sort to check it. As a rough guide, this is the check of our binding constants. Against 553 binding constants that were measured, or follow from measured constants, ωB97M-V's values with 12 outer waters were 2.5 powers of ten off on average (50% of their mean size), with a mean error of +1.8.", "scatter": "Independent searches of one solute's outer waters scatter by about 6 kJ/mol, which here is a standard deviation of about 1.5 in the value.", "log₁₀ K of exchange": {"ωB97M-V": 1.6, "PBE0-D3(BJ)": 2.7, "r²SCAN-D4": 2.0, "CCSD(T)": 2.4}, "agreement": "The 4 methods agree in sign, and span 1.1, or 69% of ωB97M-V's value. They share the structures and the model of the water, whose errors aren't in that spread."}, {"model": "with no outer waters", "equation": "[Zr(C₂H₃O₂)(OH)(H₂O)₅]²⁺ + C₂H₄O₂ ⇌ [Zr(C₂H₃O₂)₂(H₂O)₄]²⁺ + 2 H₂O", "known_error": "We found too few measured constants of this sort to check it. As a rough guide, this is the check of our binding constants. Against 553 binding constants that were measured, or follow from measured constants, ωB97M-V's values with no outer waters were 9.3 powers of ten off on average (185% of their mean size), with a mean error of +9.3.", "log₁₀ K of exchange": {"ωB97M-V": 2.0, "PBE0-D3(BJ)": 2.3, "r²SCAN-D4": 1.9, "LC-ωPBE-D3(BJ)": 2.8, "CCSD(T)": 2.8}, "agreement": "The 5 methods agree in sign, and span 0.9, or 45% of ωB97M-V's value. They share the structures and the model of the water, whose errors aren't in that spread.", "in_another_continuum": {"ωB97M-V in C-PCM": 0.2}, "repeats": {"ωB97M-V": 1.99, "ωB97M-V/def2-QZVPPD": 2.14, "ωB97M-V by Psi4": 2.22}}], "free_energy's_parts_kJ_per_mol": {"ωB97M-V energy in a vacuum": 23.9, "ωB97M-V SMD solvation": -19.0, "B3LYP-D4 nuclear motion, with spin and symmetry": -16.3, "total with no outer waters": -11.4, "ωB97M-V change to the model with outer waters": 2.3, "total with 12 outer waters": -9.0}, "species": [{"species": "[Zr(C₂H₃O₂)(OH)(H₂O)₅]²⁺", "spin": "singlet", "coordination_number": 8, "shape": "dodecahedral", "bonds_to_the_centre": [{"donor": "carboxyl O of C₂H₃O₂", "B3LYP-D4_lengths_Å": [2.225, 2.332], "ωB97M-V_bond_orders": [0.41, 0.32]}, {"donor": "OH", "B3LYP-D4_lengths_Å": [1.969], "ωB97M-V_bond_orders": [0.97]}, {"donor": "H₂O", "B3LYP-D4_lengths_Å": [2.25, 2.253, 2.279, 2.29, 2.293], "ωB97M-V_bond_orders": [0.38, 0.38, 0.36, 0.35, 0.35]}], "ωB97M-V_charges_e": {"Zr": 1.8, "C₂H₃O₂": -0.51, "H₂O, on average": 0.22, "OH": -0.38}, "most_positive_proton": {"on": "O", "ωB97M-V_charge_e": 0.448, "B3LYP-D4_bond_length_Å": 0.972}, "ωB97M-V_levels_eV": {"highest filled": -11.31, "lowest empty": 0.389}, "ωB97M-V_dipole_D": 6.64, "ωB97M-V_SMD_solvation_energy_kJ_per_mol": -898.5, "CCSD_T1_diagnostic": 0.0149, "B3LYP-D4_zero_point_energy_kJ_per_mol": 491.0, "symmetry_number": 1, "searched": {"relaxations by the learned potential": 352, "constitutions ranked by DFT": 41, "forms that DFT began to relax": 11}, "other_forms": [{"form": "[Zr(C₂H₃O₂)(OH)(H₂O)₄]²⁺", "spin": "singlet", "shape": "pentagonal bipyramidal", "donors": {"carboxyl O of C₂H₃O₂": 2, "H₂O": 4, "OH": 1}, "free_energy_above_it_with_no_outer_waters_kJ_per_mol": {"ωB97M-V": 0.1, "PBE0-D3(BJ)": -6.3, "r²SCAN-D4": 1.7, "LC-ωPBE-D3(BJ)": -6.2}}, {"form": "[Zr(C₂H₃O₂)(OH)(H₂O)₆]²⁺", "spin": "singlet", "shape": "dodecahedral", "donors": {"carboxyl O of C₂H₃O₂": 1, "H₂O": 6, "OH": 1}, "free_energy_above_it_with_no_outer_waters_kJ_per_mol": {"ωB97M-V": 21.4, "PBE0-D3(BJ)": 18.1, "r²SCAN-D4": 17.1, "LC-ωPBE-D3(BJ)": 22.6}}], "forms_compared_with_outer_waters": {"about": "Each is from its own search, and as DFT left it. Their free energies are by ωB97M-V and B3LYP-D4's vibrations, since the learned potential's were in doubt here.", "forms": [{"form": "[Zr(C₂H₃O₂)(OH)(H₂O)₅]²⁺", "spin": "singlet", "shape": "dodecahedral", "donors": {"carboxyl O of C₂H₃O₂": 2, "H₂O": 5, "OH": 1}, "free_energy_kJ_per_mol": 0}, {"form": "[Zr(C₂H₃O₂)(OH)(H₂O)₄]²⁺", "spin": "singlet", "shape": "pentagonal bipyramidal", "donors": {"carboxyl O of C₂H₃O₂": 2, "H₂O": 4, "OH": 1}, "free_energy_kJ_per_mol": 7}, {"form": "[Zr(C₂H₃O₂)(OH)(H₂O)₆]²⁺", "spin": "singlet", "shape": "square antiprismatic", "donors": {"carboxyl O of C₂H₃O₂": 1, "H₂O": 6, "OH": 1}, "free_energy_kJ_per_mol": 14}]}, "its_clusters_with_outer_waters": [{"hydrogen_bonds_given_to_the_outer_waters": 10, "hydrogen_bonds_taken_from_them": 4, "ωB97M-V_charge_on_them_e": 0.59, "B3LYP-D4_bonds_to_the_centre_Å": {"carboxyl O of C₂H₃O₂": [2.266, 2.355], "OH": [2.04], "H₂O": [2.207, 2.22, 2.249, 2.285, 2.287]}, "ωB97M-V_chemical_potential_less_that_with_no_outer_waters_kJ_per_mol": -44.9}]}, {"species": "C₂H₄O₂", "spin": "singlet", "the_ligands'_movable_protons_are_on": {"carboxyl O": 1}, "most_positive_proton": {"on": "O", "ωB97M-V_charge_e": 0.427, "B3LYP-D4_bond_length_Å": 0.976}, "ωB97M-V_most_negative_donor's_charge_e": -0.61, "ωB97M-V_levels_eV": {"highest filled": -10.77, "lowest empty": 0.988}, "ωB97M-V_dipole_D": 2.73, "ωB97M-V_SMD_solvation_energy_kJ_per_mol": -27.4, "CCSD_T1_diagnostic": 0.0145, "B3LYP-D4_zero_point_energy_kJ_per_mol": 159.4, "symmetry_number": 1, "searched": {"relaxations by the learned potential": 132, "constitutions ranked by DFT": 1, "forms that DFT began to relax": 3}, "its_clusters_with_outer_waters": [{"hydrogen_bonds_given_to_the_outer_waters": 1, "hydrogen_bonds_taken_from_them": 2, "ωB97M-V_charge_on_them_e": 0.03, "ωB97M-V_chemical_potential_less_that_with_no_outer_waters_kJ_per_mol": 9.3}, {"hydrogen_bonds_given_to_the_outer_waters": 1, "hydrogen_bonds_taken_from_them": 3, "ωB97M-V_charge_on_them_e": -0.03, "ωB97M-V_chemical_potential_less_that_with_no_outer_waters_kJ_per_mol": 13.1}, {"hydrogen_bonds_given_to_the_outer_waters": 1, "hydrogen_bonds_taken_from_them": 2, "ωB97M-V_charge_on_them_e": 0.03, "ωB97M-V_chemical_potential_less_that_with_no_outer_waters_kJ_per_mol": 9.5}]}, {"species": "[Zr(C₂H₃O₂)₂(H₂O)₄]²⁺", "spin": "singlet", "coordination_number": 8, "shape": "dodecahedral", "bonds_to_the_centre": [{"donor": "carboxyl O of C₂H₃O₂", "B3LYP-D4_lengths_Å": [2.212, 2.212, 2.222, 2.229], "ωB97M-V_bond_orders": [0.44, 0.44, 0.43, 0.42]}, {"donor": "H₂O", "B3LYP-D4_lengths_Å": [2.193, 2.198, 2.244, 2.258], "ωB97M-V_bond_orders": [0.44, 0.43, 0.39, 0.37]}], "ωB97M-V_charges_e": {"Zr": 1.86, "C₂H₃O₂, on average": -0.42, "H₂O, on average": 0.25}, "most_positive_proton": {"on": "O", "ωB97M-V_charge_e": 0.457, "B3LYP-D4_bond_length_Å": 0.972}, "ωB97M-V_levels_eV": {"highest filled": -11.549, "lowest empty": 0.247}, "ωB97M-V_dipole_D": 13.11, "ωB97M-V_SMD_solvation_energy_kJ_per_mol": -883.4, "CCSD_T1_diagnostic": 0.0159, "B3LYP-D4_zero_point_energy_kJ_per_mol": 523.7, "symmetry_number": 1, "searched": {"relaxations by the learned potential": 220, "constitutions ranked by DFT": 32, "forms that DFT began to relax": 9}, "other_forms": [{"form": "[Zr(C₂H₃O₂)₂(H₂O)₅]²⁺", "spin": "singlet", "shape": "tricapped trigonal prismatic", "donors": {"carboxyl O of C₂H₃O₂": 4, "H₂O": 5}, "free_energy_above_it_with_no_outer_waters_kJ_per_mol": {"ωB97M-V": 14.7, "PBE0-D3(BJ)": 21.9, "r²SCAN-D4": 12.7, "LC-ωPBE-D3(BJ)": 21.8}}, {"form": "[Zr(C₂H₃O₂)₂(H₂O)₆]²⁺", "spin": "singlet", "shape": "dodecahedral", "donors": {"carboxyl O of C₂H₃O₂": 2, "H₂O": 6}, "free_energy_above_it_with_no_outer_waters_kJ_per_mol": {"ωB97M-V": 25.0, "PBE0-D3(BJ)": 19.2, "r²SCAN-D4": 18.2, "LC-ωPBE-D3(BJ)": 26.7}}], "B3LYP-D4_harmonic_wavenumbers_cm⁻¹": "52i 27i 61 63 69 74 79 84 106 126 128 136 142 163 170 191 193 202 217 223 247 256 261 286 293 310 338 370 387 398 412 492 493 552 584 593 605 614 646 715 729 981 984 1010 1012 1048 1049 1347 1349 1378 1379 1413 1415 1493 1498 1523 1527 1543 1554 1572 1577 3045 3045 3134 3135 3180 3180 3718 3719 3722 3726 3794 3804 3805 3811", "B3LYP-D4_atoms_Å": "Zr 0.000 0.000 0.000; O 1.401 1.478 -0.865; C 0.815 2.471 -0.314; C 1.250 3.874 -0.540; O -0.192 2.176 0.412; H 0.727 4.241 -1.440; H 0.965 4.507 0.310; H 2.331 3.916 -0.727; O 0.459 -1.660 1.414; C 1.270 -0.947 2.095; C 2.028 -1.481 3.255; O 1.407 0.258 1.687; H 3.020 -1.793 2.887; H 2.176 -0.694 4.007; H 1.519 -2.354 3.683; O -1.275 -1.752 -0.582; O -1.762 0.251 1.290; O -1.189 0.734 -1.774; O 1.378 -1.105 -1.300; H -1.043 -2.633 -0.240; H -1.607 -1.868 -1.488; H -2.240 -0.500 1.682; H -1.900 1.032 1.853; H -2.137 0.912 -1.649; H -1.101 0.269 -2.624; H 1.420 -2.074 -1.355; H 2.209 -0.735 -1.644", "forms_compared_with_outer_waters": {"about": "Each is from its own search, and as DFT left it. Their free energies are by ωB97M-V and the learned potential's vibrations, and are unsure by about 10 kJ/mol. ", "forms": [{"form": "[Zr(C₂H₃O₂)₂(H₂O)₄]²⁺", "spin": "singlet", "shape": "dodecahedral", "donors": {"carboxyl O of C₂H₃O₂": 4, "H₂O": 4}, "free_energy_kJ_per_mol": 0}, {"form": "[Zr(C₂H₃O₂)₂(H₂O)₆]²⁺", "spin": "singlet", "shape": "square antiprismatic", "donors": {"carboxyl O of C₂H₃O₂": 2, "H₂O": 6}, "free_energy_kJ_per_mol": 13}]}, "its_clusters_with_outer_waters": [{"hydrogen_bonds_given_to_the_outer_waters": 8, "hydrogen_bonds_taken_from_them": 2, "ωB97M-V_charge_on_them_e": 0.64, "B3LYP-D4_bonds_to_the_centre_Å": {"carboxyl O of C₂H₃O₂": [2.239, 2.256, 2.266, 2.271], "H₂O": [2.172, 2.185, 2.192, 2.214]}, "ωB97M-V_chemical_potential_less_that_with_no_outer_waters_kJ_per_mol": -50.0}], "the_first_cluster's_B3LYP-D4_atoms_Å": "Zr 0.000 0.000 0.000; O 1.614 1.460 -0.649; C 1.111 2.423 0.018; C 1.683 3.797 -0.034; O 0.072 2.144 0.697; H 1.267 4.298 -0.924; H 1.399 4.372 0.857; H 2.775 3.754 -0.147; O 0.175 -1.737 1.403; C 1.125 -1.209 2.083; C 1.726 -1.914 3.247; O 1.506 -0.062 1.691; H 2.128 -2.881 2.906; H 2.517 -1.312 3.708; H 0.931 -2.129 3.978; O -1.372 -1.501 -0.820; O -1.849 0.360 1.163; O -0.970 1.064 -1.644; O 1.332 -1.136 -1.285; H -1.344 -2.487 -0.674; H -1.989 -1.317 -1.575; H -2.469 -0.417 1.266; H -2.397 1.069 0.726; H -1.888 1.397 -1.480; H -0.810 0.790 -2.606; H 1.079 -2.039 -1.642; H 1.839 -0.655 -1.994; O -3.604 -1.681 1.424; H -4.064 -1.874 0.578; H -4.308 -1.466 2.054; O 2.390 0.502 -3.117; H 3.275 0.478 -3.514; H 2.409 1.204 -2.437; O -1.702 -3.619 2.184; H -2.472 -3.040 1.990; H -0.946 -3.002 2.090; O -1.316 -4.150 -0.489; H -2.196 -4.466 -0.818; H -1.401 -4.140 0.495; O -3.022 -1.269 -2.921; H -2.380 -1.714 -3.527; H -3.143 -0.372 -3.269; O -0.916 -2.331 -4.253; H -0.899 -2.826 -5.086; H -0.353 -2.835 -3.616; O -3.237 1.933 -0.509; H -3.413 2.881 -0.412; H -4.124 1.485 -0.576; O -4.812 -2.173 -1.101; H -5.693 -2.355 -1.465; H -4.249 -1.887 -1.862; O 0.610 -3.483 -2.267; H -0.004 -3.891 -1.607; H 1.306 -4.135 -2.441; O -0.267 0.369 -4.047; H 0.701 0.425 -3.899; H -0.450 -0.589 -4.186; O -5.550 0.564 -0.558; H -6.152 0.785 -1.285; H -5.312 -0.376 -0.703; O -3.842 -4.833 -1.207; H -4.235 -3.933 -1.157; H -3.979 -5.115 -2.125"}], "run_times": ["a search by a learned potential (OrbMol-v2, with a cheap continuum), with single points and forces by B3LYP-D4 in C-PCM water in PySCF, 2 runs (31 atoms): 696 to 739 s each on 8 vCPUs (Intel Xeon).", "relaxation of the likeliest forms by B3LYP-D4 in C-PCM water, in PySCF, 2 runs (25 to 28 atoms): 458 to 1,054 s each on 8 vCPUs (Intel Xeon).", "a search by a learned potential (OrbMol-v2, with a cheap continuum), with single points by B3LYP-D4 in C-PCM water in PySCF, 2 runs (3 to 8 atoms): 18 to 58 s each on 8 vCPUs (AMD EPYC).", "relaxation of the likeliest forms by B3LYP-D4 in C-PCM water, in PySCF, 2 runs (3 to 8 atoms): 17 to 38 s each on 4 vCPUs (AMD EPYC).", "vibrations by B3LYP-D4 in C-PCM water, in PySCF, 2 runs (3 to 8 atoms): 5 to 56 s each on 4 vCPUs (AMD EPYC).", "def2-TZVPD single points in PySCF, in four functionals in SMD water, and in ωB97M-V also in C-PCM and a vacuum, 9 runs (3 to 28 atoms): 11 to 1,259 s each on 4 vCPUs (AMD EPYC, Intel Xeon).", "vibrations by B3LYP-D4 in C-PCM water, in PySCF, 5 runs (22 to 30 atoms): 507 to 1,565 s each on 16 vCPUs (AMD EPYC, Intel Xeon).", "a search of outer waters by a learned potential (OrbMol-v2, with a cheap continuum), 8 runs (44 to 69 atoms): 580 to 1,745 s each on 32 vCPUs (AMD EPYC, Intel Xeon).", "relaxation with outer waters by B3LYP-D4 in C-PCM water, in PySCF, 7 runs (44 to 61 atoms): 288 to 1,446 s each on 16 vCPUs (AMD EPYC, Intel Xeon).", "a search of outer waters by a learned potential (OrbMol-v2, with a cheap continuum), with a closed-shell stand-in for the centre, 5 runs (58 to 69 atoms): 965 to 2,519 s each on 32 vCPUs (AMD EPYC, Intel Xeon).", "def2-TZVPD single points in PySCF, in three functionals in SMD water, 5 runs (58 to 69 atoms): 794 to 1,874 s each on 32 vCPUs (AMD EPYC, Intel Xeon).", "relaxation with outer waters by B3LYP-D4 in C-PCM water, in PySCF, 6 runs (63 to 69 atoms): 712 to 2,765 s each on 32 vCPUs (AMD EPYC, Intel Xeon).", "vibrations with outer waters by B3LYP-D4 in C-PCM water, in PySCF, 15 runs (44 to 64 atoms): 1,165 to 4,981 s each on 32 vCPUs (AMD EPYC, Intel Xeon).", "def2-TZVPD single points in PySCF, in three functionals in SMD water, 3 runs (44 atoms): 1,020 to 1,484 s each on 8 vCPUs (AMD EPYC, Intel Xeon).", "a search by a learned potential (OrbMol-v2, with a cheap continuum), with single points and forces by B3LYP-D4 in C-PCM water in PySCF (36 atoms): 986 s on 16 vCPUs (AMD EPYC).", "relaxation of the likeliest forms by B3LYP-D4 in C-PCM water, in PySCF (33 atoms): 1,269 s on 16 vCPUs (AMD EPYC).", "def2-TZVPD single points in PySCF, in four functionals in SMD water, and in ωB97M-V also in C-PCM and a vacuum, 4 runs (27 to 33 atoms): 668 to 1,462 s each on 8 vCPUs (AMD EPYC, Intel Xeon).", "vibrations by B3LYP-D4 in C-PCM water, in PySCF (33 atoms): 1,332 s on 32 vCPUs (AMD EPYC).", "ωB97M-V/def2-QZVPPD single point in SMD water, in PySCF, 2 runs (25 to 27 atoms): 311 to 342 s each on 16 vCPUs (AMD EPYC).", "ωB97M-V/def2-QZVPPD single point in SMD water, in PySCF, 2 runs (3 to 8 atoms): 8 to 24 s each on 4 vCPUs (AMD EPYC)."]}